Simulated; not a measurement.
{"formula": "Ce2BiO2", "space_group": "I4/mmm", "property": "optical response and colour of a metal", "method": {"name": "r²SCAN", "program": "dft", "known_error": "In our tests on 21 metals, its reflectance near 633 nm missed the measured one by 4 percentage points in the median, but by 19 to 28 in copper, TiN and AuAl₂, and in an earlier test by 38 in VN."}, "notes": ["The spectrum is that of independent particles, without local fields or spin–orbit coupling. The free electrons' damping isn't calculated, but taken as 0.1 eV. The transitions between bands are smeared by 0.1 eV, and their lifetimes, which would smooth peaks and dips, are left out.", "A reflectance is a flat surface's at normal incidence, and the colour is that of its mirror reflection in daylight. They and ε are means over polarisations. The film is free-standing and has that mean ε, and the sunlight is AM1.5G. The sphere is far smaller than the wavelength, and a value for a range is a mean over photon energy.", "The lowest plasmon is taken as the first energy at which ε₁ rises through zero with an ε₂ under 2, or under 5 if that zero is sharp. The strongest peak of energy loss can lie far higher. Over 8 eV ε₁ often grazes zero, so the plasmon can be many eV wide, and another zero could have counted. Its energy hasn't been tested against measurement.", "The remaining notes are on the crystal's structure and ground state.", "r²SCAN leaves the 4f electron of trivalent Ce at the Fermi level, which can make an insulator a metal. A partly filled 4f shell has several states in r²SCAN, and a calculation can end in one that is up to 0.1 eV per atom above the lowest.", "Without a U, r²SCAN can turn an insulating oxide or halide with moments into a metal.", "r²SCAN can give a metal moments that are too large, or that the real one lacks, and can choose the wrong order."], "caution": "Some of these results are doubtful; see the notes after them.", "structure": {"cell": {"a": 4.021, "c": 13.542}, "sites": [["Ce", "4e", 0, 0, 0.3388], ["Bi", "2a", 0, 0, 0], ["O", "4d", 0, 0.5, 0.25]], "relaxed_in": "r²SCAN", "starting_structure": "a measured one from the Crystallography Open Database"}, "values": {"unscreened_plasma_energy_of_free_electrons_eV": 3.36, "polarisation_of_plasmon_and_onset": "across c", "lowest_plasmon_eV": 9.96, "interband_onset_eV": null, "reflectance_percent": {"450 nm": 26, "550 nm": 31, "633 nm": 28, "650 nm": 28}, "permittivity_at_633_nm": {"ε1": 4.1, "ε2": 4.8}, "interband_ε2": {"0.5 eV": 6.3, "0.75 eV": 5.5, "1 eV": 5.4, "1.25 eV": 4.8, "1.5 eV": 5.2, "2 eV": 4.7, "3 eV": 6.1, "5 eV": 7.1}, "colour_CIELAB": {"L*": 61, "a*": -3, "b*": 5, "C*": 6}, "sunlight_absorbed_by_an_opaque_piece_percent": 63, "daylight_through_a_10_nm_film_percent": 56, "width_of_hyperbolic_range_eV": null, "absorption_of_a_small_sphere_in_water_um2_per_um3": {"400 to 700 nm": 18, "700 to 1350 nm": 13}, "mean_interband_ε2_from_800_to_2500_nm": 5.1}, "ground_state": {"method": "r²SCAN", "program": "dft", "energy_above_hull_meV_per_atom": 0, "magnetic_order": "ferromagnetic", "kind_of_order_is_decided_in_this_method": false}, "notes_on_the_results": {"notes": ["The free electrons' plasma energy is 3.36 eV (4.1 across c and 0.9 along c). The plasmon is given for light polarised across c, where the crystal conducts best. That polarisation's ε₁ first rises through zero at 1.51 eV, but with an ε₂ of 6.5 that is too damped to count as a plasmon. The lowest zero that is sharp, or has little loss, is the plasmon at 9.96 eV. By axis, the lowest plasmons are: none under 8 eV (a zero at 1.51 eV is too damped) across c and 7.85 eV (a zero at 0.34 eV is too damped) along c.", "Up to 8 eV, the mean ε₂ of the transitions between bands has local peaks of 6.7 at 2.3 eV, 6.1 at 3.0 eV and 8.5 at 5.4 eV. For light polarised across c, the ε₂ of the transitions between bands is already over 1 at 0.3 eV, the lowest energy that is looked at, so no onset is given. A clear window, in which it stays under 1 just above the plasmon, is looked for only where the plasmon lies under 5 eV.", "Between 0.5 and 5 eV, a small sphere of it in water absorbs with its most prominent peak at 3.24 eV, where its cross-section for each volume is 28 μm² per μm³ and ε is 1.7 + 4.7i for the polarisation that absorbs most. By 5 eV that cross-section has risen further, to 37. The sphere's plasmon needs ε₁ near −3.5 and a small ε₂.", "From 0.47 eV to 1.10 eV the crystal is hyperbolic: ε₁ is negative for one polarisation and positive for another, and in both larger in size than ε₂. The loss matters least at 0.60 eV, where ε is −43 + 12i across c and 8.2 + 2.6i along c. Its lower end is set by the positive ε₁, and just beyond it ε is 4.4 + 4.5i along c. Its upper end is set by the negative ε₁, and just beyond it ε is −7.2 + 7.2i across c.", "These are the figures of the magnetic order that is given, and can change much with that order. The plasma energy and colour can be far off if the moments are false. Correlation, which makes the electrons of a narrow f band heavier, is left out, so the real plasma energies are probably lower. Its magnetic order, with its orbitals, has less symmetry than the structure, and so adds to any difference between polarisations. Domains, or warmth, would average that part out. r²SCAN misplaces the f levels of Ce, so the transitions from or to them are unreliable.", "The order of its spins splits polarisations that the structure makes alike, so its contrast between polarisations and any hyperbolic range may owe something to that order, and aren't given as values.", "The remaining notes are on the crystal's structure and ground state.", "The magnetic order is undecided, since an order that lay near or below parallel spins in rougher runs has no final run on this structure.", "A distortion to a lower symmetry strains the crystal by up to 0.6% and shifts atoms by up to 0.03 Å, which is averaged out in the structure that is given."]}, "run_times": {"this_property": ["r²SCAN single point with independent-particle optics (5 atoms, 768 k-points, 56 empty bands, spin-polarised): 16 min on 16 vCPUs (AMD EPYC)."]}}